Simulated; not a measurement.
{"subject": "A step of wet etching: the Si–H bond of SiH(GeH₃)(OH)–H, attacked in water by HF₂⁻, with 3 further water molecules", "context": "The cluster is a free molecule that stands for one site of SiGe, with no lattice to hold it. The etchant is met in buffered and dilute HF. Clusters and etchants are crossed systematically, so this needn't be a workable etch, and one step's rate isn't a film's etch rate.", "cluster_smiles": "O[SiH:1]([GeH3])[H:2]", "etchant_smiles": "[F-:3].F", "numbered_atoms": "1 is the centre, 2 leaves it, and 3 or an atom like it attacks. Protons on N, O, S and halogens are free to move, so the names are of the starting forms.", "total_charge": -1, "method": {"search": "A learned potential (OrbMol-v2), with a correction for the solvent that we fitted to DFT, searched at random for the complexes, intermediates and saddles, with protons passing directly or by way of the other molecules. It kept only paths on which the named etchant breaks the named bond, though a water may bind the centre too, and which leave the cluster's other bonds whole. So an attack by another of the molecules, on another bond or on a capping group may be faster. Most of that search ran on a quicker network that we taught to copy the potential, which then refined the lowest. All structures are closed shells, so no path by way of radicals, or of the solid's own electrons and holes, was searched.", "structures_and_vibrations": "B3LYP-D4 in PySCF, in a C-PCM continuum of water with SMD's radii (but at least 2 Å for metals), then converged the lowest candidates, followed each saddle downhill to both its ends by relaxations in short steps, and gave the vibrations, by differences of its forces. Its basis is def2-SVP on H to F, and def2-TZVP on heavier atoms without the main groups' f functions, with diffuse functions on N, chalcogens and halogens. Every structure, vibration and energy here is from DFT or beyond. ", "energies": "Final energies are single points by PySCF, in the def2-TZVPD basis with density fitting, in SMD's continuum of water at 25 °C, with SMD18's radii for Br and I and at least 2 Å for each metal. Elements past Kr have def2's scalar-relativistic core potentials, and there is no other relativity, no spin–orbit coupling and no counterpoise correction. The second continuum is C-PCM, with 1.2 times the van der Waals radii (1.32 Å for H, and at least 2.4 Å for metals) and no surface tensions. The values in a vacuum are on the same structures. There most ions with two or more negative charges don't bind their last electrons, which only the basis holds in. CCSD(T) is a composite estimate of its basis limit in a vacuum, with ωB97M-V's solvation energy added: Hartree–Fock in quadruple zeta, MP2's correlation extrapolated from triple and quadruple zeta (both by PySCF), and Psi4's DLPNO-CCSD(T) less its local MP2 in triple zeta, with its normal cut-offs, but for a tight one on pairs and looser ones on triples. The bases are jun-cc-pV(n+d)Z for H, B to F and Al to Cl, cc-pwCVnZ for the d block, and aug-cc-pwCVnZ less its highest diffuse shell for the heavier p block, with core potentials from Cu on. The d block's outer cores and the heavier p block's d shells are correlated, and other cores are frozen. On 14 small reactions of ours, the local approximation was 0.014 eV (0.6% of their mean size) from canonical CCSD(T) on average, and at most 0.04 eV (3%), and bound every complex a little too weakly.", "charges_and_bond_orders": "Charges, Wiberg's bond orders (both in intrinsic atomic orbitals) and frontier levels are ωB97M-V's in SMD. Atoms are numbered by their lines in that point's own structure, and angles are in degrees.", "free_energies": "A free energy adds to each method's energy the zero-point and thermal terms of a rigid rotor and harmonic oscillator, with Grimme's free-rotor entropy for soft modes, at 1 mol/L. Each state is the lowest arrangement that was found for it, with no symmetry number or entropy of conformers, so values are for one bond. Changes of conformer and of hydrogen bonds, the moves of protons away from an intermediate's centre or within the reactants' and products' complexes, and a metal's uptake of water are all taken to be fast.", "barriers_and_rates": "The barrier is the largest rise in free energy along the path, from the separate reactants, their complex, or any intermediate that is reached before that rise's top. B3LYP-D4, with estimated thermal terms, judges which minima off the path are so reached. But where such a minimum seemed deep enough to raise the barrier, and its way in lay within about 30 kJ/mol of that top, ωB97M-V at 25 °C settles it for all methods. Every method's barrier is along the path that is lowest by ωB97M-V, which needn't be its own lowest. Rates are Eyring's, with no tunnelling or recrossing. The continuum is that of pure water at 25 °C at every temperature, which is a rough stand-in for a hot or concentrated bath, and its own entropy is counted in the energy. Bringing molecules together costs a gas's entropy here, so a barrier from the separate reactants probably grows too fast with temperature, by roughly 15 kJ/mol in 100 K, and these rates give no reliable activation energy."}, "known_errors": "These calculations missed their check against measurements, in every method. On 31 measured rates of molecules in water, ωB97M-V's barriers are 13 kJ/mol (17%) off on average, which is over a hundredfold in rate. It orders 49 of 53 clearly different pairs of molecules' rates rightly, but its differences are about as far off as the measured ones are large. Against 19 etch rates of Si, Ge and their compounds, each taken as one site's barrier, it's 27 kJ/mol (30%) off, and orders only 16 of 21 clear pairs rightly, so it doesn't predict selectivities. Its 22 activation energies are 30 kJ/mol (51%) too low on average. No molecule tested an oxidation, fluoride's attack on Si, or any bond of Si or Ge but Si–O, and nothing tested HfO₂, ZrO₂, a low-k film or any III–V compound but AlN. For Si–Si and Si–H bonds, ωB97M-V's barriers are 4 kJ/mol (5%) off on average against five etch rates of silicon, in baths with no oxidant. In our own tests, three new searches in place of the one, with an earlier and less thorough way of following them up, moved 102 barriers by 4 kJ/mol (6%) on average, 13 of them by over 10, and by at most 26. Converging and vibrating the structures again in a triple-zeta basis on every atom moved 21 smaller cases' barriers by 1.2 kJ/mol (1.4%) on average, and by at most 4. The forces leave out the grid's response. Adding it, on a finer grid, moved 34 structures' free energies by 0.3 kJ/mol on average (0.4% of a typical barrier), and by at most 3.", "separate_reactants": {"about": "The zero of every level is the cluster alone at 1 mol/L, and the etchant together with its waters at 1 mol/L, each in the continuum. The etchant's waters are arranged as in a further search, for forms with fewer hydrogen bonds, whose softer vibrations lower the free energy. ", "cluster": {"centre": "Si2", "centre's_charge": 0.92, "centre's_neighbours": [{"atoms": "Si2–H5", "group": "H, which leaves", "length_ang": 1.482, "bond_order": 0.93, "charge": -0.16}, {"atoms": "Si2–O1", "group": "OH", "length_ang": 1.669, "bond_order": 0.75, "charge": -0.91, "hydrogen_bonds_accepted": 0, "angle_from_the_leaving_atom": 105}, {"atoms": "Si2–Ge3", "group": "GeH₃", "length_ang": 2.392, "bond_order": 0.96, "charge": 0.18, "angle_from_the_leaving_atom": 111}, {"atoms": "Si2–H6", "group": "H", "length_ang": 1.488, "bond_order": 0.9, "charge": -0.18, "angle_from_the_leaving_atom": 109}], "highest_filled_eV": -9.682, "lowest_empty_eV": 0.951}, "etchant_with_its_waters": {"molecules": "HF₂⁻ + 3 H₂O", "highest_filled_eV": -11.33, "imaginary_modes_counted_as_real_per_cm": ["52i"]}}, "mechanism": "associative: the centre takes a new group, and the bond breaks afterwards", "lowest_path_found": [{"point": "the reactants' complex", "molecules": "GeSiH₆O + HF₂⁻ + 3 H₂O", "free_energy_at_25_C_kJ_per_mol": {"ωB97M-V": 29.9, "PBE0-D3(BJ)": 24.8, "r²SCAN-D4": 19.8, "LC-ωPBE-D3(BJ)": 33.3, "CCSD(T)": 34.6, "ωB97M-V in C-PCM": 28.6}, "energy_without_thermal_terms_by_ωB97M-V_kJ_per_mol": -42.7, "centre": "Si2", "centre's_charge": 0.9, "centre's_neighbours": [{"atoms": "Si2–H4", "group": "H, which leaves", "length_ang": 1.489, "bond_order": 0.9, "charge": -0.18}, {"atoms": "Si2–O1", "group": "OH", "length_ang": 1.659, "bond_order": 0.76, "charge": -0.91, "hydrogen_bonds_accepted": 1, "angle_from_the_leaving_atom": 111}, {"atoms": "Si2–Ge3", "group": "GeH₃", "length_ang": 2.392, "bond_order": 0.95, "charge": 0.17, "angle_from_the_leaving_atom": 109}, {"atoms": "Si2–H11", "group": "H", "length_ang": 1.484, "bond_order": 0.93, "charge": -0.16, "angle_from_the_leaving_atom": 108}]}, {"point": "saddle 1", "what": "Between the two ends of its descents, Si2–F6 forms.", "unstable_mode_per_cm": "145i", "that_mode_mostly_changes": ["Si2–F6"], "free_energy_at_25_C_kJ_per_mol": {"ωB97M-V": 67.5, "PBE0-D3(BJ)": 65.5, "CCSD(T)": 77.8, "ωB97M-V in C-PCM": 59.5}, "energy_without_thermal_terms_by_ωB97M-V_kJ_per_mol": -6.6, "centre": "Si2", "centre's_charge": 0.92, "centre's_neighbours": [{"atoms": "Si2–H4", "group": "H, which leaves", "length_ang": 1.482, "bond_order": 0.9, "charge": -0.17}, {"atoms": "Si2–O1", "group": "OH", "length_ang": 1.687, "bond_order": 0.71, "charge": -0.88, "hydrogen_bonds_accepted": 1, "angle_from_the_leaving_atom": 116}, {"atoms": "Si2–Ge3", "group": "GeH₃", "length_ang": 2.388, "bond_order": 0.94, "charge": 0.17, "angle_from_the_leaving_atom": 115}, {"atoms": "Si2–F6", "group": "F", "length_ang": 2.32, "bond_order": 0.15, "charge": -0.73, "hydrogen_bonds_accepted": 1, "angle_from_the_leaving_atom": 79}, {"atoms": "Si2–H11", "group": "H", "length_ang": 1.507, "bond_order": 0.86, "charge": -0.23, "angle_from_the_leaving_atom": 103}]}, {"point": "intermediate 1", "what": "an adduct", "molecules": "GeSiH₆OF⁻ + HF + 3 H₂O", "free_energy_at_25_C_kJ_per_mol": {"ωB97M-V": 36.6, "PBE0-D3(BJ)": 39.5, "r²SCAN-D4": 33.8, "LC-ωPBE-D3(BJ)": 40.9, "CCSD(T)": 46.4, "ωB97M-V in C-PCM": 25.9}, "energy_without_thermal_terms_by_ωB97M-V_kJ_per_mol": -31.5, "centre": "Si2", "centre's_charge": 0.95, "centre's_neighbours": [{"atoms": "Si2–H4", "group": "H, which leaves", "length_ang": 1.485, "bond_order": 0.9, "charge": -0.2}, {"atoms": "Si2–O1", "group": "OH", "length_ang": 1.841, "bond_order": 0.48, "charge": -0.84, "hydrogen_bonds_accepted": 1, "angle_from_the_leaving_atom": 90}, {"atoms": "Si2–Ge3", "group": "GeH₃", "length_ang": 2.407, "bond_order": 0.93, "charge": 0.13, "angle_from_the_leaving_atom": 121}, {"atoms": "Si2–F6", "group": "F", "length_ang": 1.833, "bond_order": 0.37, "charge": -0.66, "hydrogen_bonds_accepted": 1, "angle_from_the_leaving_atom": 88}, {"atoms": "Si2–H11", "group": "H", "length_ang": 1.484, "bond_order": 0.91, "charge": -0.18, "angle_from_the_leaving_atom": 121}]}, {"point": "saddle 2", "what": "Between the two ends of its descents, Si2–H4 breaks and H15 moves from F6 to H4.", "unstable_mode_per_cm": "380i", "that_mode_mostly_changes": ["H4–H15", "F6–H15", "Si2–H4"], "free_energy_at_25_C_kJ_per_mol": {"ωB97M-V": 65.1, "PBE0-D3(BJ)": 58.6, "r²SCAN-D4": 44.0, "LC-ωPBE-D3(BJ)": 72.8, "CCSD(T)": 74.6, "ωB97M-V in C-PCM": 56.3}, "energy_without_thermal_terms_by_ωB97M-V_kJ_per_mol": 0.6, "centre": "Si2", "centre's_charge": 1.18, "centre's_neighbours": [{"atoms": "Si2–H4", "group": "H, which leaves", "length_ang": 1.822, "bond_order": 0.37, "charge": -0.31}, {"atoms": "Si2–O1", "group": "OH", "length_ang": 1.673, "bond_order": 0.71, "charge": -0.9, "hydrogen_bonds_accepted": 1, "angle_from_the_leaving_atom": 90}, {"atoms": "Si2–Ge3", "group": "GeH₃", "length_ang": 2.388, "bond_order": 0.91, "charge": 0.14, "angle_from_the_leaving_atom": 83}, {"atoms": "Si2–F5", "group": "F", "length_ang": 1.702, "bond_order": 0.47, "charge": -0.66, "hydrogen_bonds_accepted": 0, "angle_from_the_leaving_atom": 177}, {"atoms": "Si2–H11", "group": "H", "length_ang": 1.484, "bond_order": 0.86, "charge": -0.2, "angle_from_the_leaving_atom": 82}], "other_changing_bonds": [{"atoms": "H4–H15", "length_ang": 1.033, "bond_order": 0.38}, {"atoms": "F6–H15", "length_ang": 1.122, "bond_order": 0.43}], "other_imaginary_modes_counted_as_real_per_cm": ["6i"]}, {"point": "the products' complex", "molecules": "GeSiH₅OF₂⁻ + H₂ + 3 H₂O", "free_energy_at_25_C_kJ_per_mol": {"ωB97M-V": -80.5, "PBE0-D3(BJ)": -63.2, "r²SCAN-D4": -82.5, "LC-ωPBE-D3(BJ)": -67.6, "CCSD(T)": -74.6, "ωB97M-V in C-PCM": -86.5}, "energy_without_thermal_terms_by_ωB97M-V_kJ_per_mol": -132.4, "centre": "Si2", "centre's_charge": 1.36, "centre's_neighbours": [{"atoms": "Si2–H4", "group": "H₂, which leaves", "length_ang": 4.165, "bond_order": 0, "charge": -0.0}, {"atoms": "Si2–O1", "group": "OH", "length_ang": 1.699, "bond_order": 0.67, "charge": -0.88, "hydrogen_bonds_accepted": 1}, {"atoms": "Si2–Ge3", "group": "GeH₃", "length_ang": 2.403, "bond_order": 0.88, "charge": 0.1}, {"atoms": "Si2–F5", "group": "F", "length_ang": 1.787, "bond_order": 0.42, "charge": -0.65, "hydrogen_bonds_accepted": 1}, {"atoms": "Si2–F6", "group": "F", "length_ang": 1.735, "bond_order": 0.46, "charge": -0.67, "hydrogen_bonds_accepted": 0}, {"atoms": "Si2–H11", "group": "H", "length_ang": 1.485, "bond_order": 0.85, "charge": -0.23}]}], "barrier": {"at_25_C_kJ_per_mol": {"ωB97M-V": 67.5, "LC-ωPBE-D3(BJ)": 72.8, "CCSD(T)": 77.8, "ωB97M-V in C-PCM": 59.5}, "range_over_the_methods_kJ_per_mol": 18.3, "that_range_as_percent_of_ωB97M-V's_barrier": 27, "by_ωB97M-V_it_runs": "from the separate reactants to saddle 1", "its_parts_by_ωB97M-V_kJ_per_mol": {"energy_in_a_vacuum": -47.0, "the_continuum": 40.4, "zero_point_energy": 13.5, "thermal_enthalpy": -7.0, "minus_T_times_entropy": 67.7}, "the_same_rise_by_the_structures'_B3LYP-D4_kJ_per_mol": 68.9}, "rates": [{"celsius": 25, "barrier_by_ωB97M-V_kJ_per_mol": 67.5, "log10_of_the_rate_per_second_with_1_mol_per_L_of_etchant": {"ωB97M-V": 1.0, "PBE0-D3(BJ)": 1.3, "r²SCAN-D4": 2.2, "LC-ωPBE-D3(BJ)": 0.0, "CCSD(T)": -0.8, "ωB97M-V in C-PCM": 2.4}, "log10_of_the_dilute_rate_constant_from_the_separate_reactants_by_ωB97M-V_L_per_mol_s": 1.0}, {"celsius": 80, "barrier_by_ωB97M-V_kJ_per_mol": 79.5, "log10_of_the_rate_per_second_with_1_mol_per_L_of_etchant": {"ωB97M-V": 1.1, "PBE0-D3(BJ)": 1.4, "r²SCAN-D4": 2.1, "LC-ωPBE-D3(BJ)": 0.4, "CCSD(T)": -0.4, "ωB97M-V in C-PCM": 2.3}}], "net_reaction": {"about": "That bond's reaction with the neutral reagent, between separate molecules in the continuum with no explicit water, each at 1 mol/L but for water, which is pure. Against eight measured equilibria, ωB97M-V's net reactions are 28 kJ/mol (109%) too favourable for the four in which HF replaces a borate's OH, and 6 (47%) off on average for the rest. Against the NBS tables (Wagman et al., J. Phys. Chem. Ref. Data 11, Suppl. 2, 1982), ωB97M-V in SMD hydrates a lone HF 14 kJ/mol (43%) too weakly, and a water 4 kJ/mol (16%) too strongly, which by itself makes the side with HF too high.", "smiles": "F + O[SiH2][GeH3] >> O[SiH](F)[GeH3] + [H][H]", "free_energy_at_25_C_kJ_per_mol": {"ωB97M-V": -114.1, "PBE0-D3(BJ)": -104.3, "r²SCAN-D4": -119.8, "LC-ωPBE-D3(BJ)": -108.7, "CCSD(T)": -112.3, "ωB97M-V in C-PCM": -117.8}, "energy_without_thermal_terms_by_ωB97M-V_kJ_per_mol": -111.5}, "starts_in_the_search": 9644, "series": ["Si(GeH₃)–H, with H or OH on the centre, in which what changes is the number of OH groups on the centre", "SiH(GeH₃)(OH)–H with each etchant"], "structures_ang": {"the separate cluster": ["O 0.333 -1.542 1.382", "Si -0.451 -0.952 0.032", "Ge 0.114 1.328 -0.421", "H 1.301 -1.498 1.406", "H -1.893 -1.094 0.346", "H -0.136 -1.789 -1.157", "H 1.632 1.480 -0.653", "H -0.284 2.247 0.753", "H -0.616 1.819 -1.689"], "the reactants' complex": ["O 0.762 0.858 1.357", "Si -0.242 0.311 2.559", "Ge -2.076 -0.947 1.677", "H -0.768 1.445 3.368", "F 1.810 1.772 -2.584", "F 1.677 -0.528 -2.612", "O -0.357 1.772 -0.862", "O -0.923 -0.709 -1.989", "O 2.318 -1.092 -0.014", "H 0.337 1.256 0.538", "H 0.595 -0.538 3.444", "H -1.580 -2.131 0.817", "H -2.945 -1.520 2.817", "H -2.980 -0.067 0.788", "H 1.770 0.703 -2.616", "H 0.403 1.958 -1.453", "H -0.712 0.923 -1.218", "H -1.027 -1.378 -1.295", "H 0.029 -0.754 -2.247", "H 2.103 -0.916 -0.956", "H 1.806 -0.420 0.481"], "saddle 1": ["O -1.068 1.660 0.145", "Si 0.203 1.969 -0.922", "Ge 2.065 0.476 -1.003", "H -0.161 2.595 -2.215", "F -3.297 -2.481 -0.162", "F -0.951 0.242 -1.956", "O -0.430 0.557 2.579", "O 0.440 -1.809 1.504", "O -1.036 -1.990 -0.792", "H -1.630 0.967 -0.246", "H 0.818 3.116 -0.162", "H 3.248 1.199 -1.700", "H 2.563 0.139 0.424", "H 1.858 -0.863 -1.739", "H -0.982 -1.094 -1.268", "H -0.660 1.033 1.745", "H 0.277 1.083 2.981", "H 0.172 -0.958 1.934", "H 1.368 -1.675 1.259", "H -0.478 -1.908 0.023", "H -2.320 -2.258 -0.428"], "intermediate 1": ["O -0.894 0.512 1.963", "Si -1.184 0.950 0.199", "Ge -1.224 -1.339 -0.543", "H 0.069 1.746 0.178", "F -2.478 -0.791 3.136", "F -1.454 1.459 -1.542", "O 0.929 1.052 -2.741", "O 2.374 -0.340 -0.815", "O 1.708 -0.473 1.864", "H -1.747 -0.206 2.597", "H -2.476 1.583 0.564", "H -0.570 -2.338 0.445", "H -0.544 -1.569 -1.915", "H -2.685 -1.833 -0.726", "H 0.010 0.131 2.069", "H 1.329 1.919 -2.910", "H 0.037 1.252 -2.374", "H 1.863 0.182 -1.481", "H 3.295 -0.060 -0.931", "H 1.931 -0.415 0.902", "H 1.712 -1.422 2.059"], "saddle 2": ["O 0.808 1.139 -0.651", "Si 1.951 -0.008 -0.232", "Ge 1.325 -1.715 1.316", "H 1.227 -1.155 -1.448", "F 2.716 1.035 0.876", "F -0.608 -2.072 -2.106", "O -2.849 0.888 0.490", "O -1.518 0.495 -1.916", "O -0.611 2.148 1.475", "H 0.027 0.864 -1.198", "H 3.142 -0.165 -1.104", "H 1.903 -3.082 0.876", "H 1.766 -1.486 2.784", "H -0.214 -1.876 1.329", "H 0.351 -1.607 -1.754", "H -3.574 1.530 0.446", "H -2.104 1.370 0.927", "H -1.385 -0.469 -2.027", "H -2.075 0.593 -1.107", "H -0.256 1.737 2.277", "H -0.021 1.836 0.745"], "the products' complex": ["O 0.291 -1.582 0.049", "Si -0.030 -0.938 -1.490", "Ge -0.539 1.401 -1.707", "H -2.153 -3.046 1.407", "F 1.712 -0.606 -1.719", "F -1.716 -1.273 -1.254", "O 0.832 1.934 1.753", "O 2.970 0.806 0.324", "O -0.860 -0.208 2.115", "H 2.561 0.336 -0.429", "H 0.022 -1.854 -2.658", "H 0.680 2.356 -1.693", "H -1.286 1.694 -3.037", "H -1.495 1.898 -0.591", "H 1.232 -1.572 0.282", "H 0.177 1.207 1.896", "H 0.386 2.549 1.151", "H -1.770 0.006 1.861", "H 2.210 1.199 0.811", "H -0.513 -0.762 1.373", "H -2.710 -3.544 1.554"]}, "run_times": ["search by a learned potential (OrbMol-v2) plus a model of solvation, 2 runs (12 to 21 atoms): 333 to 999 s each on 16 vCPUs (AMD EPYC).", "convergence of saddles, with the descents to their ends, by B3LYP-D4 in C-PCM water, in PySCF, 2 runs (21 atoms): 373 to 420 s each on 8 vCPUs (AMD EPYC, Intel Xeon).", "relaxation of the lowest candidates by B3LYP-D4 in C-PCM water, in PySCF, 3 runs (21 atoms): 237 to 296 s each on 8 vCPUs (AMD EPYC).", "vibrations by B3LYP-D4 in C-PCM water, in PySCF, 5 runs (21 atoms): 398 to 503 s each on 16 vCPUs (AMD EPYC, Intel Xeon).", "search by a learned potential (OrbMol-v2) plus a model of solvation, 4 runs (2 to 9 atoms): 11 to 191 s each on 4 vCPUs (AMD EPYC).", "relaxation of the lowest candidates by B3LYP-D4 in C-PCM water, in PySCF, 5 runs (2 to 12 atoms): 12 to 109 s each on 4 vCPUs (AMD EPYC).", "vibrations by B3LYP-D4 in C-PCM water, in PySCF, 5 runs (2 to 12 atoms): 4 to 189 s each on 4 vCPUs (AMD EPYC).", "def2-TZVPD single points in PySCF, in four functionals in SMD water, and in ωB97M-V also in C-PCM and a vacuum, 10 runs (2 to 21 atoms): 5 to 582 s each on 4 vCPUs (AMD EPYC, Intel Xeon)."]}